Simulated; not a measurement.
{"formula": "AlCrNbO6", "space_group": "P4_2nm", "property": "magnetocrystalline anisotropy and orbital moments", "method": {"name": "r²SCAN with spin–orbit coupling, by second variation with a local stand-in for r²SCAN's exchange–correlation kernel in the spins' response", "program": "dft", "known_error": "Our tests hardly cover such a crystal, and so don't give its error."}, "notes": ["Orbital moments are means over a site's atoms, within atomic spheres, in second variation, and positive where parallel to the atom's spin.", "The anisotropy field is 2K/M, the magnetic hardness is √(K/μ₀M²), and the bound on the energy product is for a coercivity as large as that field.", "The finest k-mesh has 576 points, with 106 empty bands and a smearing of 0.05 eV.", "The anisotropy is for 0 K, and includes the dipolar energy. We haven't tested the orbital moments against measurements.", "An element's sites are numbered as they come in the structure.", "The remaining notes are on the crystal's structure and ground state.", "r²SCAN+U can choose the wrong magnetic order, or give one to a crystal that really has none."], "caution": "Some of these results are doubtful; see the notes after them.", "structure": {"cell": {"a": 4.517, "c": 8.835}, "sites": [["Al", "2a", 0, 0, 0], ["Cr", "2a", 0, 0, 0.3311], ["Nb", "2a", 0, 0, 0.6613], ["O", "4c", 0.1901, 0.1901, 0.1656], ["O", "4c", 0.2021, 0.2021, 0.8377], ["O", "4c", 0.2031, 0.2031, 0.4977]], "relaxed_in": "r²SCAN+U (U = 1 eV on Cr)", "starting_structure": "a calculated one from the Alexandria database"}, "values": {"anisotropy_constant_MJ_per_m3": 0.097, "anisotropy_energy_meV_per_magnetic_atom": 0.054, "easy_axis": "c", "direction_is_clear_of_the_known_error": null, "anisotropy_field_T": 0.94, "magnetic_hardness_parameter": 1.35, "bound_on_the_energy_product_kJ_per_m3": 13, "spin_magnetisation_T": 0.26, "orbital_moments_μB": {"spins along c": {"Cr": -0.032}, "spins along a": {"Cr": -0.032}}}, "ground_state": {"method": "r²SCAN+U", "program": "dft", "energy_above_hull_meV_per_atom": 71, "magnetic_order": "ferromagnetic"}, "notes_on_the_results": {"notes": ["These values may be far off, even in sign, since it is an insulator whose Cr has 2 of one spin's d orbitals, and none of the other's, over 80% full.", "Spin–orbit coupling is added to the collinear state by second variation. In r²SCAN the spin moments within atomic spheres are Cr 1.73, O2 −0.05 μB. This calculation leaves out the U, so its moments and gap differ from the ground state's. Without spin–orbit coupling, and on a rough k-mesh, the gap is about 0.2 eV.", "The easy axis comes out as c. Spins at right angles to it, along a, cost 0.054 meV per magnetic atom more, so K = 0.097 MJ/m³, to within about 0.013 from the k-points and their smearing. In our tests on insulators semilocal functionals have missed by as much as this K, so which direction is easiest is in some doubt.", "In meV per magnetic atom, the energy along a less that along c is made of +0.054 from spin–orbit coupling in second variation and +0.001 from the dipolar fields of every atom's moment, an anion's too (without a sample's shape). Half the change in each element's spin–orbit energy is Al +0.000, Cr +0.049, Nb +0.002, O +0.003. That splits what two elements cause together equally between them, and would add up to the first part if second order were exact.", "The DFT code's own check of how the spins respond is poor here, so second variation may be far off a self-consistent result.", "The remaining notes are on the crystal's structure and ground state.", "In our tests on oxides of tetravalent or pentavalent Cr, so narrow a gap in r²SCAN with a U was typically a quarter of HSE06's. So it may be several times too narrow, though the only one that we could set against measurement was too wide."]}, "run_times": {"this_property": ["r²SCAN single point with force-theorem magnetic anisotropy (18 atoms, 72 k-points, spin-polarised): 84 s on 4 vCPUs (AMD EPYC).", "r²SCAN single point with force-theorem magnetic anisotropy (18 atoms, 72 k-points, 576-point k-mesh for the non-self-consistent bands, spin-polarised): 75 s on 16 vCPUs (AMD EPYC).", "pymatgen, Ewald sums of magnetic dipoles: 1 s on 4 vCPUs (AMD EPYC).", "Together these used 26 vCPU-minutes."]}}